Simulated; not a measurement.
{"formula": "Sr2P4O12·6H2O", "space_group": "P-1", "property": "elastic stiffness", "method": {"name": "r²SCAN, from the stresses under strains of about 1% with the atoms relaxed, at 0 K", "program": "dft", "known_error": "In our tests of r²SCAN on semiconductors and insulators without moments, the bulk modulus was typically 6% from the measured one (167 crystals), and the shear modulus 4%, mostly too high (57)."}, "notes": ["The constants are the independent ones, in Voigt's notation, with x along a and y in the plane of a and b.", "The first three moduli are a polycrystal's, as Hill's means of Reuss's and Voigt's bounds, and they give the sound speeds and the Debye temperature. The hydrostatic bulk modulus is a single crystal's, in the limit of zero pressure. The minimum conductivity is Cahill's estimate of what vibrations alone would carry in the same solid fully disordered, at high temperature, and isn't the crystal's.", "An elastically stable crystal can still have unstable vibrations.", "The remaining notes are on the crystal's structure and ground state.", "A real form can lie above another if it is made at high pressure or temperature. DFT can also misrank two forms, as r²SCAN puts rutile above anatase, and hcp Co above bcc.", "The gap in r²SCAN is typically 20 to 30% too narrow, by our tests."], "caution": "The crystal's structure or ground state is in some doubt; see the notes after the results.", "values": {"bulk_modulus_GPa": 43.3, "shear_modulus_GPa": 22.1, "young_modulus_GPa": 56.6, "poisson_ratio": 0.28, "elastically_stable": true, "elastic_constants_GPa": {"C11": 52.8, "C12": 28.6, "C13": 28.1, "C22": 88.9, "C23": 30.0, "C33": 91.8, "C44": 21.7, "C55": 21.4, "C66": 22.7, "C14": 1.0, "C15": -4.5, "C16": 2.8, "C24": 3.7, "C25": -0.1, "C26": 7.5, "C34": 2.5, "C35": -0.8, "C36": -2.0, "C45": 1.3, "C46": 2.1, "C56": -3.0}, "density_g_per_cm3": 2.64, "hydrostatic_bulk_modulus_GPa": 41.5, "bulk_modulus_bounds_GPa": [41.5, 45.2], "shear_modulus_bounds_GPa": [21.2, 22.9], "universal_anisotropy_index": 0.5, "bulk_over_shear_modulus": 1.96, "young_moduli_along_x_y_z_GPa": [38.5, 68.0, 72.7], "linear_compressibilities_along_x_y_z_per_TPa": [13.8, 5.45, 4.92], "longitudinal_sound_speed_km_per_s": 5.25, "transverse_sound_speed_km_per_s": 2.89, "mean_sound_speed_km_per_s": 3.22, "debye_temperature_K": 439, "minimum_lattice_thermal_conductivity_W_per_m_K": 1.3}, "structure": {"cell": {"a": 6.619, "b": 7.335, "c": 8.575, "alpha": 102.09, "beta": 109.91, "gamma": 95.34}, "sites": [["Sr", "2i", 0.096, 0.254, 0.1912], ["H", "2i", 0.2308, 0.5107, 0.7409], ["H", "2i", 0.2518, 0.4664, 0.913], ["H", "2i", 0.3411, 0.3264, 0.5716], ["H", "2i", 0.2824, 0.1441, 0.8973], ["H", "2i", 0.3432, 0.5317, 0.5556], ["H", "2i", 0.4772, 0.2958, 0.0415], ["P", "2i", 0.2593, 0.8037, 0.2608], ["P", "2i", 0.3435, 0.9077, 0.6263], ["O", "2i", 0.1393, 0.8974, 0.1274], ["O", "2i", 0.195, 0.9169, 0.7227], ["O", "2i", 0.2018, 0.8875, 0.4274], ["O", "2i", 0.2426, 0.5713, 0.8577], ["O", "2i", 0.2442, 0.4127, 0.5332], ["O", "2i", 0.2354, 0.5951, 0.2239], ["O", "2i", 0.3177, 0.2591, 0.9897], ["O", "2i", 0.4813, 0.1193, 0.6759], ["O", "2i", 0.4946, 0.7677, 0.6383]], "relaxed_in": "r²SCAN", "starting_structure": "a measured one from the Crystallography Open Database"}, "ground_state": {"method": "r²SCAN", "program": "dft", "energy_above_hull_meV_per_atom": 25, "magnetic_order": "none"}, "notes_on_the_results": {"notes": ["The remaining notes are on the crystal's structure and ground state.", "The crystal lies 25 meV per atom above another structure of this formula, one built by analogy with a form of CaH₆P₂O₉, in space group P-1 too but with its atoms arranged differently."]}, "run_times": {"this_property": ["r²SCAN relaxation in a fixed cell for the elastic constants, 13 runs (36 atoms, 48 k-points): from 27 s (4 steps) to 50 s (8 steps) on 16 vCPUs (AMD EPYC), summing to 7.9 min."]}}